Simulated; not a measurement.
{"formula": "LaNiRhSbAs", "space_group": "P4/nmm", "property": "Mössbauer parameters", "of": {"nucleus": "121Sb"}, "method": {"name": "r²SCAN", "program": "dft", "known_error": "In our tests its isomer shifts missed 16 measured ones by 0.5 mm/s on average, and its quadrupole couplings missed 83 measured ones of various elements, three of them Sb's, by 10% in the median."}, "notes": ["The parameters are for atoms at rest. Velocities are for the γ ray of 37.13 keV. The coupling is eQVzz, for the ground level's tabulated quadrupole moment Q of −543 mb (Stone, IAEA, INDC(NDS)-0833, 2021).", "The hyperfine field rests on the calculated magnetic order, leaves out its orbital and dipolar parts, and isn't given as a value. At Sb in Pd₂MnSb it was 15% too large (Phys. Rev. C 13, OSTI 7362589).", "The isomer shift is against InSb, from the density at the nucleus by a straight line that is fitted to the measured shifts of 16 sites. In our tests that line put InSb itself at +0.47 mm/s, and not at zero. How well it ranks similar crystals hasn't been tested.", "Spin–orbit coupling is left out, which can move the gradients at and beside Sb. In our tests it moved some heavy elements' by next to nothing, and Bi's in Bi₂Se₃ by over half.", "The gradients are those of the magnetic state, whose order, uneven filling of the orbitals or slight distortion can give a site a gradient or an asymmetry that the structure's symmetry forbids."], "caution": "Some of these results are doubtful; see the notes after them.", "values": {"sites": {"Sb": {"isomer_shift_mm_per_s": 2.1, "quadrupole_coupling_mm_per_s": 0.17, "Vzz_1e21_V_per_m2": -0.38, "asymmetry": 0, "Vzz_axis": "along c (towards a neighbouring Ni)", "contact_hyperfine_field_T": null}}}, "structure": {"origin_choice": 2, "cell": {"a": 4.41, "c": 9.949}, "sites": [["La", "2c", 0.25, 0.25, 0.2683], ["Ni", "2c", 0.25, 0.25, 0.598], ["Rh", "2a", 0.75, 0.25, 0], ["Sb", "2c", 0.25, 0.25, 0.8547], ["As", "2b", 0.75, 0.25, 0.5]], "relaxed_in": "r²SCAN", "starting_structure": "a calculated one from the Open Quantum Materials Database"}, "ground_state": {"method": "r²SCAN", "program": "dft", "energy_above_hull_meV_per_atom": 0, "magnetic_order": "ferromagnetic", "kind_of_order_is_decided_in_this_method": false}, "notes_on_the_results": {"notes": ["At Sb, a coarser mesh of k-points changes the quadrupole coupling by 0.03 mm/s.", "At Sb the calculation gives a contact hyperfine field of +2.6 T, counted as positive along the crystal's net spin moment.", "By Löwdin's projections, Sb's valence shell holds 1.50 s and 3.50 p electrons, of which the p orbital along the axis of Vzz holds 1.18 electrons, and the two across it 1.16 each on average. These counts move charge from anions to cations, so they compare only between sites with like neighbours, and to about 0.03 electron. In our tests an imbalance of under 0.2 electron followed the gradient poorly. In a few test crystals an s electron was worth about −19 mm/s of shift, and a p electron +1.", "The remaining notes are on the crystal's structure and ground state.", "The magnetic order is undecided, since the lowest states are too close to rank with confidence. DFT often gives a metal weak moments that the real one lacks, so this one's may not be real."]}, "run_times": {"this_property": ["r²SCAN single point with electric field gradients, 2 runs (10 atoms, spin-polarised): 60 s (968 k-points) and 94 s (2,028 k-points) on 16 vCPUs (AMD EPYC).", "r²SCAN single point (10 atoms, 512 k-points, spin-polarised): 46 s on 16 vCPUs (AMD EPYC).", "Together these used 53 vCPU-minutes."]}}